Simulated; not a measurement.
{"formula": "Mg4Pd15Sb", "space_group": "P4/mmm", "property": "Bader charges", "method": {"name": "r²SCAN, with Bader's analysis of the density", "program": "our DFT code", "known_error": "In our tests on over 100 crystals, our DFT code's and VASP's mean charges of an element differed by 0.01 e in the median, and by about 0.3 e at most, in perchlorates, where our DFT code's match a calculation with all the electrons."}, "notes": ["Sites are numbered by element in the order of the structure's list, and are given only where an element's atoms differ by 0.05 e or more.", "A Bader charge is not an oxidation state: in a salt it's usually smaller, and in an alloy it also counts how the atoms share the space.", "Our own script averages the atoms' charges, and gives any maximum of the density on a bond between two like atoms of a non-metal or metalloid to those atoms.", "Electrons between the atoms, as in an electride, count as an atom's unless the density has a maximum there.", "The values leave out spin–orbit coupling."], "values": {"mean_charges_e": {"Mg": 1.62, "Pd": -0.48, "Sb": 0.7}, "charges_of_unlike_sites_e": {"Pd1": -0.24, "Pd2": -0.54, "Pd3": -0.54, "Pd4": -0.52, "Pd5": -0.38, "Pd6": -0.56}, "mean_basin_volumes_Å3": {"Mg": 5.4, "Pd": 18.0, "Sb": 16.6}}, "structure": {"cell": {"a": 3.96, "c": 19.64}, "sites": [["Mg", "2g", 0, 0, 0.2034], ["Mg", "2g", 0, 0, 0.4006], ["Pd", "1c", 0.5, 0.5, 0], ["Pd", "2e", 0, 0.5, 0.5], ["Pd", "2h", 0.5, 0.5, 0.2028], ["Pd", "2h", 0.5, 0.5, 0.4015], ["Pd", "4i", 0, 0.5, 0.1025], ["Pd", "4i", 0, 0.5, 0.3024], ["Sb", "1a", 0, 0, 0]], "relaxed_in": "r²SCAN", "starting_structure": "a calculated one from the Alexandria database"}, "ground_state": {"method": "r²SCAN", "program": "our DFT code", "energy_above_hull_meV_per_atom": 11, "magnetic_order": "none"}, "run_times": {"this_property": ["Our DFT code, r²SCAN single point with Bader charges (20 atoms, 864 k-points): 54 s on 16 vCPUs (Intel Xeon)."]}}